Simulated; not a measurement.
{"formula": "MgIn5Sn2", "space_group": "Pbam", "property": "Mössbauer parameters", "of": {"nucleus": "119Sn"}, "method": {"name": "r²SCAN", "program": "dft", "known_error": "In our tests its isomer shifts missed 27 measured ones by 0.12 mm/s on average, and its splittings were typically a quarter off, and too large for tin(II)."}, "notes": ["The parameters are for atoms at rest. Velocities are for the γ ray of 23.87 keV. The splitting has the sign of eQVzz, for the excited level's tabulated quadrupole moment Q of −132 mb (Stone, IAEA, INDC(NDS)-0833, 2021).", "The isomer shift is against CaSnO₃ or SnO₂, from the density at the nucleus by a straight line that is fitted to the measured shifts of 27 sites. How well it ranks similar crystals hasn't been tested.", "Spin–orbit coupling is left out, which can move the gradients at and beside In and Sn. In our tests it moved some heavy elements' by next to nothing, and Bi's in Bi₂Se₃ by over half.", "The remaining notes are on the crystal's structure and ground state.", "r²SCAN puts grey tin, the reference for Sn, about 0.1 eV per atom too far below white tin, the metal (against the real difference in Mehl et al., arXiv:2010.07168). So a metal's formation energy can be about 0.1 eV too high for each Sn atom, as our fit to measured intermetallics also finds, with a wide scatter. That changes its energy above the hull only where elemental Sn is a competing phase."], "values": {"sites": {"Sn": {"isomer_shift_mm_per_s": 2.73, "quadrupole_splitting_mm_per_s": -0.49, "Vzz_1e21_V_per_m2": 5.42, "asymmetry": 0.74, "Vzz_axis": "at 88° to its shortest bond (to Mg)"}}}, "structure": {"cell": {"a": 6.792, "b": 13.741, "c": 4.396}, "sites": [["Mg", "2a", 0, 0, 0], ["In", "2c", 0, 0.5, 0], ["In", "4g", 0.0125, 0.2452, 0], ["In", "4h", 0.2391, 0.624, 0.5], ["Sn", "4h", 0.2381, 0.8779, 0.5]], "relaxed_in": "r²SCAN", "starting_structure": "a calculated one from the Alexandria database"}, "ground_state": {"method": "r²SCAN", "program": "dft", "energy_above_hull_meV_per_atom": 76, "magnetic_order": "none"}, "notes_on_the_results": {"notes": ["At Sn, a coarser mesh of k-points changes the quadrupole splitting by 0.06 mm/s.", "By Löwdin's projections, Sn's valence shell holds 1.59 s and 2.52 p electrons, of which the p orbital along the axis of Vzz holds 0.75 electrons, and the two across it 0.88 each on average. These counts move charge from anions to cations, so they compare only between sites with like neighbours, and to about 0.03 electron. In our tests an imbalance of under 0.2 electron followed the gradient poorly. In a few test crystals an s electron was worth about +3.6 mm/s of shift, and a p electron −0.4.", "The remaining notes are on the crystal's structure and ground state.", "Started from a learned potential's guess instead, DFT relaxes the crystal into another form, with space group Pbam and 25.76 Å³ per atom, which is 3 meV per atom lower."]}, "run_times": {"this_property": ["r²SCAN single point with electric field gradients, 2 runs (16 atoms): 15 s (216 k-points) and 16 s (462 k-points) on 16 vCPUs.", "r²SCAN single point (16 atoms, 216 k-points): 25 s on 16 vCPUs (Intel Xeon).", "Together these used 15 vCPU-minutes."]}}